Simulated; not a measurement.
{"formula": "Ni2Pd8Al", "space_group": "C2/m", "property": "magnetic ground state among collinear orders", "method": {"name": "r²SCAN", "program": "dft", "known_error": "On metals of V to Ni other than oxides and halides in our tests, it told rightly whether a magnet has a net moment or is an antiferromagnet in 82 of 96, made strong magnets' net moments 14% too large on average, and gave moments to 13 of 22 that have no magnetic order. Its competing phases and elements may have used any of our builds. Put on one zero, their energies agreed within 0.13 meV per atom in nine of ten, but about one magnetic run in fifty ended in another state."}, "notes": ["The moments are spins alone, and a site's is that within a sphere whose radius is about 0.4 of its atom's shortest bond.", "A label such as Pd1 counts that element's sites, in the structure's order.", "Moments that are too large can reverse the polarisation's sign, as they do in iron.", "In our tests r²SCAN made most magnetic metals' net moments too large, a few by over half. A weak moment can be several times too large, and even a large one may not be real."], "caution": "Some of these results are doubtful; see the notes after them.", "values": {"magnetic_order": "ferromagnetic", "kind_of_order_is_decided_in_this_method": true, "net_moment_μB_per_formula_unit": 3.34, "magnetisation_T": 0.25, "site_moments_μB": {"Ni": 1.14, "Pd1": 0.17, "Pd2": 0.17, "Pd3": 0.19, "Pd4": 0.12}, "spin_polarisation_at_fermi_level_percent": -63, "list_of_orders": [{"order": "parallel spins", "energy_meV_per_magnetic_atom": 0}, {"order": "spins opposed in none of the Ni–Ni pairs at 2.78 Å, none at 4.64 Å and all at 5.95 Å", "energy_meV_per_magnetic_atom": 7.2}, {"order": "spins opposed in none of the Ni–Ni pairs at 2.78 Å, half at 4.64 Å and all at 5.95 Å", "energy_meV_per_magnetic_atom": 18.3}, {"order": "spins opposed in all of the Ni–Ni pairs at 2.78 Å, all at 4.64 Å and none at 5.95 Å", "energy_meV_per_magnetic_atom": 33}]}, "structure": {"cell": {"a": 13.709, "b": 3.923, "c": 6.016, "beta": 105.65}, "sites": [["Ni", "4i", 0.2745, 0, 0.3604], ["Pd", "4i", 0.0967, 0, 0.4586], ["Pd", "4i", 0.1796, 0, 0.9218], ["Pd", "4i", 0.3548, 0, 0.7988], ["Pd", "4i", 0.4567, 0, 0.263], ["Al", "2a", 0, 0, 0]], "relaxed_in": "r²SCAN", "starting_structure": "a calculated one from the Alexandria database"}, "ground_state": {"method": "r²SCAN", "program": "dft", "energy_above_hull_meV_per_atom": 39}, "notes_on_the_results": {"notes": ["By their coarse meshes of k-points, the list's energies can be several meV off.", "The polarisation is averaged over about 0.1 eV, and is negative since it favours the minority spin.", "This is the lowest state found from 14 collinear starts. The list's distances and energies, per Ni, are from rougher runs with fewer k-points, on the structure relaxed from parallel spins. With the two compared states relaxed and with the full k-points, the best other state lies 6.1 meV per Ni higher. The list leaves out further states, from +33 up."]}}